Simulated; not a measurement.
{"formula": "ScTiSi2", "space_group": "Amm2", "property": "relaxed structure and formation energy", "method": {"name": "r²SCAN", "program": "dft", "known_error": "On alloys and other crystals with few anions or none in our tests, it missed measured formation enthalpies by 0.05 eV per atom and volumes by 1.5% on average. Its competing phases and elements may have used any of our builds. Put on one zero, their energies agreed within 0.13 meV per atom in nine of ten, but about one magnetic run in fifty ended in another state."}, "notes": ["A learned potential took the relaxation's first steps, and DFT finished it. No distortion of lower symmetry was looked for, except any that an order of spins or orbitals brings, so the crystal may be unstable against one.", "The hull is built from a list of measured and predicted phases of these elements, in the same method. Most of those were relaxed by a learned potential and then loosely by DFT, which in a few left the potential's cell as it was.", "In our tests the cohesive energies of 22 transition metals missed by 0.4 eV per atom on average, and a compound carries its elements' errors in proportion.", "The states at the Fermi level are averaged over about 0.1 eV.", "A label such as Si1 counts that element's sites, in the structure's order.", "The formation energy is relative to hcp Sc (ferromagnetic in r²SCAN, unlike the real metal; the moments lower that metal by about 40 meV per Sc atom), ω-Ti (lower in r²SCAN than its usual form) and diamond Si.", "Our list of phases has no other structure of this formula, so none was compared."], "structure": {"cell": {"a": 3.643, "b": 3.731, "c": 9.625}, "sites": [["Sc", "2a", 0, 0, 0], ["Ti", "2b", 0.5, 0, 0.2802], ["Si", "2a", 0, 0, 0.7258], ["Si", "2b", 0.5, 0, 0.5615]], "relaxed_in": "r²SCAN", "before_relaxation": {"source": "a calculated one from the Open Quantum Materials Database", "space_group": "Amm2", "cell": {"a": 3.65, "b": 3.731, "c": 9.634}, "sites": [["Sc", "2a", 0, 0, 0], ["Ti", "2b", 0.5, 0, 0.2798], ["Si", "2a", 0, 0, 0.726], ["Si", "2b", 0.5, 0, 0.5603]]}}, "values": {"formation_energy_eV_per_atom": -0.78, "energy_above_hull_meV_per_atom": 53, "cohesive_energy_eV_per_atom": 5.29, "band_gap_eV": 0.0, "states_at_fermi_level_per_eV_per_atom": 0.43, "unenhanced_sommerfeld_coefficient_mJ_per_K2_per_mol_of_atoms": 1.02, "density_g_per_cm3": 3.78, "volume_Å3_per_atom": 16.35, "magnetic_order": "none", "dimensions_of_bonding": 3, "is_polar": true, "nearest_neighbours_Å": {"Si–Si": 2.41, "Sc–Si": 2.64, "Ti–Si": 2.66}, "neighbours": {"Sc": "7 Si (1 at 2.64, 4 at 2.67 and 2 at 2.86 Å) and 6 Ti (2 at 3.25 and 4 at 3.36 Å)", "Ti": "7 Si (4 at 2.66, 1 at 2.71 and 2 at 2.81 Å) and 6 Sc (2 at 3.25 and 4 at 3.36 Å)", "Si1": "2 Si at 2.41 Å, 3 Sc (1 at 2.64 and 2 at 2.86 Å) and 4 Ti at 2.66 Å", "Si2": "2 Si at 2.41 Å (98° apart), 4 Sc at 2.67 Å and 3 Ti (1 at 2.71 and 2 at 2.81 Å)"}, "shortest_distances_of_other_pairs_Å": {"Sc–Sc": 3.64, "Ti–Ti": 3.64}, "lowest_mixture_of_other_formulas": [{"formula": "ScSi", "space_group": "Cmcm", "share_of_atoms": 0.5, "formation_energy_eV_per_atom": -0.87, "structure_is_from": "the Materials Project"}, {"formula": "TiSi", "space_group": "Pnma", "share_of_atoms": 0.5, "formation_energy_eV_per_atom": -0.796, "structure_is_from": "the Materials Project"}], "energy_above_that_mixture_meV_per_atom": 53}, "notes_on_the_results": {"notes": ["No lower state came from starting with parallel or opposed spins."]}, "run_times": {"relaxation_and_ground_state": ["The learned potential PET-MAD, first guess at the structure, which DFT may not use (4 atoms): 13 s on 4 vCPUs (AMD EPYC).", "r²SCAN single point, 11 runs: from 6 s (4 atoms, 480 k-points, light settings) to 29 s (8 atoms, 270 k-points, spin-polarised, light settings) on 4 vCPUs (AMD EPYC), summing to 2.5 min.", "r²SCAN relaxation (4 atoms, 576 k-points, 6 steps): 14 s on 4 vCPUs (AMD EPYC).", "r²SCAN relaxation (4 atoms, 3,240 k-points, 5 steps): 18 s on 16 vCPUs (AMD EPYC).", "r²SCAN single point with band energies (4 atoms, 672 k-points, bands at 518 k-points): 18 s on 4 vCPUs (AMD EPYC).", "Together these used 18 vCPU-minutes."]}}